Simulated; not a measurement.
{"formula": "NaAsS2", "space_group": "P2_1/c", "property": "an insulator's quasiparticle gap, as photoemission measures it", "method": {"name": "G₀W₀, starting from the crystal as relaxed in r²SCAN", "program": "dft", "settings": {"start": "PBE"}, "as_run": ["G₀W₀ from PBE, by the DFT code, on the structure that r²SCAN relaxed in the DFT code, with the screening's full dependence on frequency and without spin–orbit coupling or phonons."], "by_quantity": ["band gap, least direct gap: G₀W₀ from PBE"], "in_general": "One step of many-body perturbation theory corrects a starting functional's band edges for screened exchange and correlation. Excitons, phonons and spin–orbit coupling, which usually lower absorption edges, are left out. Started from r²SCAN it averaged 0.1 eV above 24 simple solids' measured gaps, and started from HSE06 0.3, scattering by 0.2. From r²SCAN, shallow filled d levels left gaps too narrow, by 1.4 eV in CuCl and 0.5 in ZnO, probably partly because our basis is incomplete. The DFT code calculates the quasiparticle levels. Our own scripts extrapolate them in plane waves and k-points, interpolate the corrections onto the crystal's denser bands, and for heavy atoms may estimate spin–orbit coupling from its effect in r²SCAN.", "caveats": ["One step of GW depends on its start. From PBE it usually leaves gaps too narrow, most with shallow filled d levels, or where it more than doubles PBE's gap."]}, "notes": ["G₀W₀ from PBE, by the DFT code, on the structure that r²SCAN relaxed in the DFT code, with the screening's full dependence on frequency and without spin–orbit coupling or phonons."], "structure": {"cell": {"a": 5.855, "b": 11.526, "c": 5.608, "beta": 90.65}, "sites": [["Na", "4e", -0.0013, 0.1248, 0.2631], ["As", "4e", 0.4423, 0.1444, 0.7499], ["S", "4e", 0.0725, 0.1258, 0.7644], ["S", "4e", 0.4942, 0.6606, 0.1605]], "relaxed_in": "r²SCAN", "starting_structure": "a measured one from the Crystallography Open Database"}, "values": {"band_gap_by_G₀W₀_from_PBE_in_eV": 2.32, "least_direct_gap_by_G₀W₀_from_PBE_in_eV": 2.32, "excess_of_the_least_direct_gap_over_the_band_gap_by_G₀W₀_from_PBE_in_eV": 0}, "notes_on_the_results": {"notes": ["Band gap by G₀W₀: 2.32 eV, direct, at the zone-boundary point k = (0.5, 0, 0). Here k is in the reciprocal axes of the conventional cell.", "In PBE, G₀W₀'s two edge states lie 1.39 eV apart. With bare exact exchange in place of PBE's exchange and correlation they would lie 6.6 eV apart, so screening takes back 4.3 eV. The quasiparticles' weights Z are 0.74 at the top and 0.76 at the bottom.", "Convergence: 18 k-points, with the screening and the empty bands cut off at 100 eV, give an unconverged 2.24 eV. Extrapolating the mesh, from 8 and 18 points, changes that by 0.00 eV. Extrapolating the basis, by runs with harder PAW files and cutoffs of up to 260 eV on a coarser mesh, and by a remainder that is fitted to higher cutoffs in small cells, changes it by +0.09 eV. The numerical error is about ±0.05 eV, mostly from the basis.", "Spin–orbit coupling changes r²SCAN's gap by under 0.02 eV."], "on_the_method": {"caveats": ["The numerical error is about ±0.05 eV, mostly from the basis."], "uncertainty_of_the_calculation": {"band gap": "0.05 eV"}}}, "run_times": {"this_calculation": ["G₀W₀@PBE quasiparticle energies with their ground state, 4 runs (16 atoms): from 92 s (2 k-points, 931 bands, 100 eV screening cutoff) to 31 min (2 k-points, 1,893 bands, 165 eV screening cutoff) on 4 vCPUs (Intel Xeon), summing to 45 min.", "G₀W₀@PBE quasiparticle energies with their ground state, 2 runs (16 atoms): 9.3 min (2 k-points, 3,675 bands, 260 eV screening cutoff) and 15 min (18 k-points, 931 bands, 100 eV screening cutoff) on 16 vCPUs (AMD EPYC).", "r²SCAN single point with band energies (16 atoms, 24 k-points, bands at 10 k-points): 12 s on 4 vCPUs (Intel Xeon).", "r²SCAN+SOC single point with band energies (16 atoms, 24 k-points, with a search for the band edges over many further k-points): 13 s on 16 vCPUs (AMD EPYC).", "Together these used 9.4 vCPU-hours."]}}